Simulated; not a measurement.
{"formula": "BaSr2Al2P4", "space_group": "C2/m", "property": "refractive index and optical absorption", "method": {"name": "r²SCAN+rVV10 by independent particles, moved to HSE06's gap, without excitons, local fields, phonons or spin–orbit coupling", "program": "dft", "known_error": "In our tests on 54 crystals with direct gaps over 1.2 eV, it missed the refractive index measured below the gap by 3% on average, while Abbe numbers were about a quarter too high, and absorption near the edge was often only half the measured."}, "notes": ["Coordinates of k are in the reciprocal axes of the conventional cell."], "caution": "Some of these results are doubtful; see the notes after them.", "values": {"refractive_index_at_long_wavelengths": 2.76, "electronic_permittivity": 7.63, "refractive_index_at_589_nm": 3.07, "refractive_index_at_589_nm_by_polarisation": {"along b": 2.99, "at 12° from c": 3.0, "at 18° from a": 3.21}, "birefringence_at_long_wavelengths": 0.122, "birefringence_at_589_nm": 0.217, "abbe_number": null, "onset_of_direct_absorption_at_1_per_μm_eV": 1.31, "onset_above_band_gap_eV": 0.32, "onset_of_direct_absorption_at_10_per_μm_eV": 2.62, "direct_absorption_at_589_nm_per_μm": 4.6, "efficiency_of_an_ideal_solar_cell_0.5_μm_thick_by_direct_absorption_percent": 22.4}, "structure": {"cell": {"a": 16.608, "b": 4.011, "c": 8.479, "beta": 119.95}, "sites": [["Ba", "2a", 0, 0, 0], ["Sr", "4i", 0.1148, 0, 0.6508], ["Al", "4i", 0.3286, 0, 0.6201], ["P", "4i", 0.2246, 0, 0.2893], ["P", "4i", 0.4813, 0, 0.689]], "relaxed_in": "r²SCAN+rVV10", "starting_structure": "a calculated one from the Alexandria database"}, "ground_state": {"method": "r²SCAN+rVV10", "program": "dft", "energy_above_hull_meV_per_atom": 120, "magnetic_order": "none"}, "notes_on_the_results": {"notes": ["Every transition is moved up by 0.33 eV, which makes the least direct gap 1.19 eV, as in HSE06. The band gap in HSE06 is 0.99 eV, and without phonons nothing is absorbed between the two.", "The transition across r²SCAN+rVV10's least direct gap, at the zone-boundary point k = (1, 0, 0), is weak: its Kane energy 2|p|²/m is 0.28 eV, as a mean over polarisations. The first transition at that point whose mean Kane energy is 1 eV or more lies 2.41 eV higher.", "Some polarisation reaches 1 per μm at 1.22 eV, and at 1.97 eV all of them do, a spread of 0.75 eV. The first polarisation lies at 8° from c and the last at 40° from c, 48° apart.", "Up to 8 eV, the mean ε₂, smoothed by 0.1 eV, has peaks of 12 at 4.4 eV and 12 at 5.6 eV.", "Light of 589 nm lies above the direct gap, so the index there is the real part of a complex one, which we haven't tested and which can change fast with the wavelength. The mean index rises by 0.1618 from 656 to 486 nm, for an Abbe number of 12.8, which doesn't count, since the crystal absorbs at or near those wavelengths.", "Sunlight (AM1.5G) offers 48.7 mA/cm² above the band gap of 0.99 eV, of which a film 500 nm thick on a mirror, with no reflection at its front, absorbs 35.1 by direct transitions. With only the radiative loss of a perfect absorber with that gap, a film's efficiency would be 22.4%.", "The onsets share the error of HSE06's gap. In our tests on 27 semiconductors to which it gave under 1 eV, HSE06 missed the measured gap by 0.2 eV on average.", "The remaining notes are on the crystal's structure and ground state.", "At its size, the gap in r²SCAN+rVV10 is typically 20 to 40% too narrow, by our tests, and can be under half the real one."]}, "run_times": {"this_property": ["HSE06 single point with band energies (9 atoms, 80 k-points, bands at 4 k-points): 17 s on 16 vCPUs (AMD EPYC).", "r²SCAN+rVV10 single point with independent-particle optics (9 atoms, 135 k-points, 88 bands, k·p interpolation between the k-points): 61 s on 4 vCPUs (AMD EPYC).", "r²SCAN+rVV10 single point with independent-particle optics (9 atoms, 135 k-points, 1 k-point for the optics, 30 empty bands): 30 s on 4 vCPUs (AMD EPYC).", "Together these used 11 vCPU-minutes."]}}